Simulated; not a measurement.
{"formula": "Zr4MoAu3", "space_group": "P4/mmm", "property": "Mössbauer parameters", "of": {"nucleus": "197Au"}, "method": {"name": "r²SCAN", "program": "dft", "known_error": "Those of linear gold(I) were 11 to 38% too small, and those of square-planar gold(III) up to 1.9 mm/s off, most of all where the measured one is near zero. These runs use the DFT code's usual PAW data, as the ground state did."}, "notes": ["The hyperfine field rests on the calculated magnetic order, leaves out its orbital and dipolar parts, which can be as large, and isn't given as a value. It has hardly been tested at this nucleus, and may be several times off.", "Spin–orbit coupling is left out, which can move the gradients at and beside Au. In our tests it moved some heavy elements' by next to nothing, and Bi's in Bi₂Se₃ by over half.", "The gradients are those of the magnetic state, whose order, uneven filling of the orbitals or slight distortion can give a site a gradient or an asymmetry that the structure's symmetry forbids.", "The line was fitted to shifts from −1.47 to +2.45 mm/s, so one outside that range may be further off.", "The remaining notes are on the crystal's structure and ground state.", "r²SCAN can give a metal moments that are too large, or that the real one lacks, and can choose the wrong order."], "caution": "Some of these results are doubtful; see the notes after them.", "structure": {"cell": {"a": 3.366, "c": 13.855}, "sites": [["Zr", "2g", 0, 0, 0.1142], ["Zr", "2g", 0, 0, 0.3712], ["Mo", "1c", 0.5, 0.5, 0], ["Au", "1d", 0.5, 0.5, 0.5], ["Au", "2h", 0.5, 0.5, 0.2403]], "relaxed_in": "r²SCAN", "starting_structure": "a calculated one from the Alexandria database"}, "values": {"sites": {"Au1": {"isomer_shift_mm_per_s": null, "quadrupole_splitting_mm_per_s": -0.33, "Vzz_1e21_V_per_m2": -3.09, "asymmetry": 0, "Vzz_axis": "along c", "contact_hyperfine_field_T": null}, "Au2": {"isomer_shift_mm_per_s": null, "quadrupole_splitting_mm_per_s": -1.18, "Vzz_1e21_V_per_m2": -11.1, "asymmetry": 0, "Vzz_axis": "along c", "contact_hyperfine_field_T": null}}}, "ground_state": {"method": "r²SCAN", "program": "dft", "energy_above_hull_meV_per_atom": 53, "magnetic_order": "antiferromagnetic", "kind_of_order_is_decided_in_this_method": false}, "notes_on_the_results": {"notes": ["The parameters are for atoms at rest. Velocities are for the γ ray of 77.3 keV. The splitting has the sign of eQVzz, for the ground level's tabulated quadrupole moment Q of +547 mb (Stone, IAEA, INDC(NDS)-0833, 2021). A site's number counts its element's sites in the structure's order.", "At Au1 the isomer shift comes out as +5.42 mm/s.", "At Au1, a coarser mesh of k-points changes the quadrupole splitting by 0.04 mm/s.", "At Au1 the calculation gives a contact hyperfine field of zero.", "At Au2 the isomer shift comes out as +5.55 mm/s.", "At Au2 the calculation gives a contact hyperfine field of size 23.7 T.", "By Löwdin's projections in the DFT code, Au1's d orbitals hold 9.55 electrons, and dxy + dx²−y² − (dxz + dyz)/2 − dz² is +0.01, with z along the axis of Vzz; Au2's d orbitals hold 9.55 electrons, and dxy + dx²−y² − (dxz + dyz)/2 − dz² is +0.02, with z along the axis of Vzz. These counts move charge from anions to cations, so they compare only between sites with like neighbours, and to about 0.03 electron. A positive imbalance makes Vzz more positive, but uneven p orbitals, which aren't counted, often outweigh it.", "The isomer shift is against a source in Pt, from the density at the nucleus by a straight line that is fitted to the measured shifts of 12 sites. It misses those by nearly a fifth of their range, so the shift isn't given as a value.", "The remaining notes are on the crystal's structure and ground state.", "The magnetic order is undecided, since the lowest states are too close to rank with confidence."]}, "run_times": {"this_property": ["r²SCAN single point with electric field gradients (16 atoms, 784 k-points, spin-polarised): 1.8 min on 16 vCPUs (Intel Xeon).", "r²SCAN single point with electric field gradients on a coarser k-mesh as a check (16 atoms, 288 k-points, spin-polarised): 5.3 min on 4 vCPUs (Intel Xeon).", "r²SCAN single point (16 atoms, 288 k-points, spin-polarised): 44 s on 16 vCPUs (AMD EPYC).", "Together these used 62 vCPU-minutes."]}}